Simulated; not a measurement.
{"formula": "Ba2Pt4AgSn3", "space_group": "P-4m2", "property": "Bader charges", "method": {"name": "r²SCAN, with Bader's analysis of the density", "program": "our DFT code", "known_error": "In our tests on over 100 crystals, our DFT code's and VASP's mean charges of an element differed by 0.01 e in the median, and by about 0.3 e at most, in perchlorates, where our DFT code's match a calculation with all the electrons."}, "notes": ["Sites are numbered by element in the order of the structure's list, and are given only where an element's atoms differ by 0.05 e or more.", "A Bader charge is not an oxidation state: in a salt it's usually smaller, and in an alloy it also counts how the atoms share the space.", "Our own script averages the atoms' charges, and gives any maximum of the density on a bond between two like atoms of a non-metal or metalloid to those atoms.", "Electrons between the atoms, as in an electride, count as an atom's unless the density has a maximum there.", "The values leave out spin–orbit coupling."], "values": {"mean_charges_e": {"Ba": 1.34, "Pt": -1.07, "Ag": -0.02, "Sn": 0.55}, "charges_of_unlike_sites_e": {"Pt1": -1.02, "Pt2": -1.01, "Pt3": -1.13, "Sn1": 0.43, "Sn2": 0.61}, "mean_basin_volumes_Å3": {"Ba": 25.3, "Pt": 26.5, "Ag": 20.1, "Sn": 21.0}}, "structure": {"cell": {"a": 4.722, "c": 10.752}, "sites": [["Ba", "2g", 0, 0.5, 0.2522], ["Pt", "1a", 0, 0, 0], ["Pt", "1b", 0.5, 0.5, 0], ["Pt", "2g", 0, 0.5, 0.632], ["Ag", "1c", 0.5, 0.5, 0.5], ["Sn", "1d", 0, 0, 0.5], ["Sn", "2g", 0, 0.5, 0.8804]], "relaxed_in": "r²SCAN", "starting_structure": "a calculated one from the Alexandria database"}, "ground_state": {"method": "r²SCAN", "program": "our DFT code", "energy_above_hull_meV_per_atom": 38, "magnetic_order": "none"}, "run_times": {"this_property": ["Our DFT code, r²SCAN single point with Bader charges (10 atoms, 384 k-points): 51 s on 4 vCPUs (AMD EPYC)."]}}